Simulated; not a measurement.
{"formula": "CuIn4AlSe8", "space_group": "P-42m", "property": "piezoelectric response", "method": {"name": "r²SCAN+rVV10, from the Berry phases and stresses of strained cells, the Born charges and the vibrations at Γ, at 0 K, with the response to a field in r²SCAN", "program": "dft", "known_error": "In our tests of r²SCAN on three crystals like wurtzite, d₃₃ was 2 to 20% from the measured one, and a soft crystal's coefficients, or those whose electrons' and atoms' parts largely cancel, can be much further off."}, "notes": ["The coefficients are the independent ones of one domain, in Voigt's notation, with x along a and y in the plane of a and b. e is for a held strain, and d for a free crystal. Both change sign in the inverted crystal.", "The remaining notes are on the crystal's structure and ground state.", "r²SCAN+rVV10 puts Cu's and Ag's filled d levels too high, so such a compound's gap is typically 0.6 to 1.1 eV too narrow, and can close."], "structure": {"cell": {"a": 5.789, "c": 11.211}, "sites": [["Cu", "1a", 0, 0, 0], ["In", "4m", 0, 0.5, 0.2447], ["Al", "1b", 0.5, 0.5, 0.5], ["Se", "4n", 0.2436, 0.2436, 0.3952], ["Se", "4n", 0.2562, 0.2562, 0.8927]], "relaxed_in": "r²SCAN+rVV10", "starting_structure": "a calculated one, made by putting other elements into a structure from the Materials Project or the Crystallography Open Database and relaxing it with the learned potential PET-OMat"}, "values": {"largest_longitudinal_e_C_per_m2": 0.29, "largest_longitudinal_d_pC_per_N": 5.3, "largest_shear_d_pC_per_N": 10.0, "size_of_hydrostatic_d_pC_per_N": 0.0, "largest_longitudinal_g_mV_m_per_N": 52.5, "largest_thickness_coupling_k2_percent": 1.1, "largest_shear_thickness_coupling_k2_percent": 2.6, "largest_clamped_film_e31f_C_per_m2": 0.27, "largest_harvesting_figure_GPa": 0.71, "e_C_per_m2": {"e14": -0.27, "e36": -0.22}, "d_pC_per_N": {"d14": -10.0, "d36": -7.6}, "elastic_constants_GPa": {"C11": 53.4, "C12": 30.0, "C13": 30.6, "C33": 52.4, "C44": 26.9, "C66": 28.6}}, "ground_state": {"method": "r²SCAN+rVV10", "program": "dft", "energy_above_hull_meV_per_atom": 8, "magnetic_order": "none"}, "notes_on_the_results": {"notes": ["The longitudinal e is largest in size along (x, y, z) = (0.58, 0.58, 0.58), at −0.29 C/m². Of that, +0.60 comes from the electrons with the atoms held, and −0.89 from the atoms' shifts.", "A plate's most nearly longitudinal thickness vibration has a coupling k² of up to 1.1%, with the plate's normal along (x, y, z) = (0.57, 0.57, 0.59). Along it, the static permittivity with the cell held is 11.2, and the stiffness against stretching is 75 GPa. A shear thickness vibration's k² is up to 2.6%, with the normal along the lattice's [110]. Its motion is along (x, y, z) = (0.00, 0.00, 1.00), with an e of 0.27 C/m² in size and a stiffness at zero field of 26.9 GPa. The static permittivity along that normal is 11.6.", "In a film that its substrate holds in the plane, the transverse coefficient e₃₁,f, which is the charge on its faces for a stretch in the plane, is up to 0.27 C/m² in size, with the film's normal along a. With that normal, e₃₁,f is −0.27 C/m² for a stretch along (x, y, z) = (0.00, 0.71, 0.71), against +0.27 for one across that. Of the −0.27, +0.56 comes from the electrons with the atoms held, and −0.83 from the atoms' shifts. The harvesting figure e₃₁,f²/ε is up to 0.71 GPa, with the normal along a, where the film's relative permittivity is 11.6.", "In size, the largest longitudinal d is 5.3 pC/N, along (x, y, z) = (0.58, 0.58, 0.58). The largest voltage coefficient g of a plate with electrodes on its faces, which is d over the free crystal's permittivity, both along its normal, is 52.5 mV m/N, along (x, y, z) = (0.57, 0.57, 0.59). The largest shear coefficient of any cut is 10.0 pC/N in size, with the field along a, and the shear in the plane normal to the field. The crystal isn't polar, so an equal pressure on all sides gives no polarisation."]}, "run_times": {"this_property": ["r²SCAN+rVV10 finite-difference Γ-point phonons with their ground state (14 atoms, 100 k-points): 7.1 min on 4 vCPUs (AMD EPYC 9R45).", "r²SCAN DFPT permittivity and Born charges with their ground state (14 atoms, 100 k-points, 405-point k-mesh for the density and further k-points of its own for the field's response): 2.6 min on 16 vCPUs (AMD EPYC).", "r²SCAN+rVV10 single point with Berry-phase polarisation, 5 runs (14 atoms, 256 k-points): 13 to 90 s each on 16 vCPUs, summing to 3.7 min.", "Together these used 2.2 vCPU-hours."]}}